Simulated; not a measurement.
{"formula": "Ca2NiRhSn2", "space_group": "Pmc2_1", "property": "relaxed structure and formation energy", "method": {"name": "r²SCAN", "program": "dft", "known_error": "On alloys and other crystals with few anions or none in our tests, it missed measured formation enthalpies by 0.05 eV per atom and volumes by 1.5% on average. Its competing phases and elements may have used any of our builds. Put on one zero, their energies agreed within 0.13 meV per atom in nine of ten, but about one magnetic run in fifty ended in another state."}, "notes": ["A learned potential took the relaxation's first steps, and DFT finished it. No distortion of lower symmetry was looked for, except any that an order of spins or orbitals brings, so the crystal may be unstable against one.", "The values with spin–orbit coupling rest on a further run, with no atom moved. All the others leave it out.", "The hull is built from a list of measured and predicted phases of these elements, in the same method. Most of those were relaxed by a learned potential and then loosely by DFT, which in a few left the potential's cell as it was.", "In our tests the cohesive energies of 22 transition metals missed by 0.4 eV per atom on average, and a compound carries its elements' errors in proportion.", "The states at the Fermi level are averaged over about 0.1 eV.", "A label such as Ca1 counts that element's sites, in the structure's order.", "The formation energy is relative to fcc Ca, ferromagnetic fcc Ni, fcc Rh and grey Sn.", "Our list of phases has no other structure of this formula, so none was compared.", "r²SCAN puts grey tin, the reference for Sn, about 0.1 eV per atom too far below white tin, the metal (against the real difference in Mehl et al., arXiv:2010.07168). So a metal's formation energy can be about 0.1 eV too high for each Sn atom, as our fit to measured intermetallics also finds, with a wide scatter. That changes its energy above the hull only where elemental Sn is a competing phase."], "structure": {"cell": {"a": 4.545, "b": 7.647, "c": 7.369}, "sites": [["Ca", "2a", 0, 0.0618, 0], ["Ca", "2b", 0.5, 0.4326, 0.0378], ["Ni", "2a", 0, 0.3491, 0.702], ["Rh", "2b", 0.5, 0.1515, 0.3194], ["Sn", "2a", 0, 0.339, 0.3439], ["Sn", "2b", 0.5, 0.1766, 0.6894]], "relaxed_in": "r²SCAN", "before_relaxation": {"source": "a calculated one, made by putting other elements into a structure from the Materials Project or the Crystallography Open Database and relaxing it with the learned potential PET-OMat", "space_group": "Pmc2_1", "cell": {"a": 4.596, "b": 7.717, "c": 7.378}, "sites": [["Ca", "2a", 0, 0.0579, 0], ["Ca", "2b", 0.5, 0.437, 0.0327], ["Ni", "2a", 0, 0.3434, 0.7008], ["Rh", "2b", 0.5, 0.1571, 0.3173], ["Sn", "2a", 0, 0.3428, 0.3367], ["Sn", "2b", 0.5, 0.1724, 0.6919]]}}, "values": {"formation_energy_eV_per_atom": -0.613, "energy_above_hull_meV_per_atom": 13, "cohesive_energy_eV_per_atom": 4.08, "band_gap_eV": 0.0, "states_at_fermi_level_per_eV_per_atom": 0.49, "unenhanced_sommerfeld_coefficient_mJ_per_K2_per_mol_of_atoms": 1.14, "density_g_per_cm3": 6.21, "volume_Å3_per_atom": 21.34, "magnetic_order": "none", "formation_energy_with_spin_orbit_eV_per_atom": -0.612, "band_gap_with_spin_orbit_eV": 0.0, "states_at_fermi_level_with_spin_orbit_per_eV_per_atom": 0.49, "dimensions_of_bonding": 3, "is_polar": true, "nearest_neighbours_Å": {"Ni–Sn": 2.6, "Rh–Sn": 2.69, "Ca–Rh": 2.99}, "neighbours": {"Ca1": "4 Rh (2 at 3.10 and 2 at 3.34 Å), 2 Ni at 3.11 and 3.48 Å, 6 Sn at 3.23 to 3.34 Å and 4 Ca (2 at 3.64 and 2 at 3.80 Å)", "Ca2": "1 Rh at 2.99 Å, 4 Ni (2 at 3.07 and 2 at 3.42 Å), 6 Sn at 3.19 to 3.28 Å and 2 Ca at 3.64 Å [1 more Rh at 3.56 Å]", "Ni": "4 Sn (1 at 2.60, 2 at 2.63 and 1 at 2.64 Å) and 6 Ca at 3.07 to 3.48 Å", "Rh": "4 Sn (3 at 2.69 and 1 at 2.73 Å) and 5 Ca (1 at 2.99, 2 at 3.10 and 2 at 3.34 Å)", "Sn1": "2 Ni at 2.60 and 2.64 Å, 2 Rh at 2.69 Å and 6 Ca at 3.20 to 3.30 Å", "Sn2": "2 Ni at 2.63 Å, 2 Rh at 2.69 and 2.73 Å and 6 Ca (1 at 3.19, 3 at 3.23 and 2 at 3.34 Å)"}, "shortest_distances_of_other_pairs_Å": {"Sn–Sn": 3.63, "Ni–Rh": 3.92}, "lowest_mixture_of_other_formulas": [{"formula": "CaRhSn", "space_group": "Pnma", "share_of_atoms": 0.5, "formation_energy_eV_per_atom": -0.751, "structure_is_from": "OQMD"}, {"formula": "Ca2NiSn2", "space_group": "C2/m", "share_of_atoms": 0.417, "formation_energy_eV_per_atom": -0.602, "structure_is_from": "OQMD"}, {"formula": "Ni", "share_of_atoms": 0.083}], "energy_above_that_mixture_meV_per_atom": 13}, "notes_on_the_results": {"notes": ["No lower state came from starting with parallel or opposed spins."]}, "run_times": {"relaxation_and_ground_state": ["The learned potential PET-OMat, first guess at the structure, which DFT may not use (12 atoms): 9 s on 4 vCPUs (AMD EPYC).", "r²SCAN single point, 5 runs (12 atoms): from 16 s (128 k-points, light settings) to 49 s (128 k-points, spin-polarised, light settings) on 4 vCPUs (AMD EPYC), summing to 2.8 min.", "r²SCAN single point, 6 runs: from 16 s (12 atoms, 350 k-points) to 35 s (24 atoms, 64 k-points, spin-polarised, light settings) on 16 vCPUs, summing to 2.6 min.", "r²SCAN relaxation (12 atoms, 160 k-points, 5 steps): 23 s on 16 vCPUs (AMD EPYC).", "r²SCAN single point with band energies (12 atoms, 200 k-points, bands at 186 k-points): 32 s on 16 vCPUs (AMD EPYC).", "r²SCAN single point with density of states (12 atoms, 108 k-points, 864-point k-mesh for the density of states): 22 s on 16 vCPUs (AMD EPYC).", "r²SCAN+SOC single point with density of states (12 atoms, 108 k-points, 864-point k-mesh for the density of states): 85 s on 16 vCPUs (AMD EPYC).", "Together these used 97 vCPU-minutes."]}}